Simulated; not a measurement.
{"reaction": "SiF4(NH3) → SiF4 + NH3", "what": "Loss of NH3 from amminetetrafluorosilicon as a neutral molecule, in the gas", "ligands": {"NH3": "ammine"}, "about": "Each species is calculated as one uncharged molecule in vacuum, in its lowest form found, whatever its form in a real solid, liquid or vapour. Molecules are chosen to fill series, and some have never been made.", "series": ["Loss of NH3 from MF4(NH3) as a neutral molecule, in the gas", "Loss of L from SiF4L as a neutral molecule, in the gas"], "method": {"program": "The DFT code, in Gaussian basis sets, with all electrons and scalar relativity (X2C).", "structures": "Shapes, conformers and spins were searched with the learned potential OrbMol-v2. The lowest few of each spin were then relaxed in PBE0-D3(BJ), which also gave the harmonic vibrations. That used x2c-TZVPPall on C and H, and the energies' basis on other atoms.", "energies": "Single points on those structures, each with a search for lower electronic states, in x2c-TZVPPall (quadruple zeta from K on) with added diffuse functions, and with no counterpoise correction. Open shells are unrestricted, and so is a singlet where that lowers it. Each species has the spin that is lowest in ωB97M-V, which is the main method. ωB97M(2) is a double hybrid.", "CCSD(T)": "On restricted Hartree–Fock orbitals, in x2c-TZVPPall, plus MP2's change on going to x2c-QZVPPall with added diffuse functions. Hf to Hg instead have cc-pwCVTZ-PP and cc-pwCVQZ-PP, with core potentials. The valence is correlated, with any shells just under it, and the rest is frozen. It isn't extrapolated to a complete basis.", "thermal_terms": "An ideal gas at 1 bar, of rigid rotors with PBE0-D3(BJ)'s unscaled harmonic vibrations. The entropy of modes under about 100 cm⁻¹ is damped by Grimme's formula. Only one conformer counts, so entropies and free energies of floppy molecules are rough. All the methods share these terms, and the spin–orbit shift.", "charges_and_bond_orders": "Intrinsic charges and spin populations come from the DFT code's own form of intrinsic atomic orbitals, and bond orders are Wiberg–Mayer indices in similar orbitals.", "spin_orbit_coupling": "Only degenerate radicals' first-order lowering is counted, from their PBE0 orbitals, or for a free atom from the DFT code's built-in PBE atom."}, "check_against_measurements": "This reaction counts as unchecked, as the check had too few cases like it. On 25 measured binding enthalpies of neutral ligands (mostly CO on transition metals, and amines and ethers on group 13), ωB97M-V is off by a mean of 13 kJ/mol (12%), and misses the marks that were set beforehand.", "check_of_the_search": "Of 139 random reactions that were searched again, with 2.5 times the effort and other random starts, 0 of 263 species and 2 of 32 saddles came out over 4 kJ/mol lower. The largest fall in a barrier was 41 kJ/mol (13%). The reaction enthalpies moved by a mean of 0.1 kJ/mol (0.04%). That leaves out 1 whose repeat hadn't ended.", "products_less_reactants": {"enthalpy_at_298_K_kJ_per_mol": {"ωB97M-V": 35.0, "PBE0-D3(BJ)": 36.9, "r²SCAN-D4": 37.8, "ωB97M(2)": 31.4, "CCSD(T)": 27.1}, "agreement": "The 5 values agree on its sign. They span 11 kJ/mol, or 31% of ωB97M-V's.", "its_parts_kJ_per_mol": {"ωB97M-V electronic energy": 44.7, "spin–orbit shift": 0.0, "PBE0-D3(BJ) zero-point energy": -13.4, "heating to 298 K": 3.7}, "PBE0-D3(BJ)_entropy_at_298_K_J_per_mol_K": 137, "ωB97M-V_Gibbs_energy_at_1_bar_kJ_per_mol": {"298 K": -6, "500 K": -33, "700 K": -60}, "D3(BJ)_dispersion's_part_of_PBE0's_value_kJ_per_mol": 6.4}, "the_broken_bond_in_PBE0-D3(BJ)": {"ligand": "NH3", "distances_Å": {"Si–N": 2.069}, "bond_order": 0.38, "relaxed_force_constant_N_per_m": 66, "ligand's_intrinsic_charge_e": 0.25, "ligand's_Bader_charge_e": 0.08, "electronic_energy_to_part_the_unrelaxed_fragments_kJ_per_mol": 136, "their_relaxation_afterwards_kJ_per_mol": {"the rest": -90, "the ligand": 0}}, "ceilings_on_the_rate": {"method": "A rough ceiling, as no path was searched: the equilibrium constant, times the rate at which the two products would rejoin if every collision of hard spheres 5 Å across did so, and at most kT/h. A barrier to rejoining, a change of spin or the need to line up makes the real rate lower, perhaps by powers of ten. It's the forward rate alone, in the high-pressure limit, so a small molecule at a reactor's pressure can be far slower, and a surface far faster. The rates aren't checked against measurements, and an error of 10 kJ/mol changes one 8-fold at 300 °C. The methods share their entropies, whose error can be tenfold too, and isn't in the spread.", "200 °C": {"log10_of_the_rate_per_s": {"ωB97M-V": 13.0, "PBE0-D3(BJ)": 13.0, "r²SCAN-D4": 13.0, "ωB97M(2)": 13.0, "CCSD(T)": 13.0}, "spread_across_methods_in_powers_of_ten": 0.0, "at the cap that kT/h sets": ["ωB97M-V", "PBE0-D3(BJ)", "ωB97M(2)", "CCSD(T)"]}, "300 °C": "In every method it's at the cap that kT/h sets, 10^13.1 per s, so the energies don't limit it.", "400 °C": "In every method it's at the cap that kT/h sets, 10^13.1 per s, so the energies don't limit it."}, "species": [{"species": "SiF4(NH3)", "name": "amminetetrafluorosilicon", "formula": "H3F4NSi", "spin": "singlet", "starts_relaxed": {"by the learned potential": 32, "by DFT, until clearly higher": 2}, "in_PBE0-D3(BJ)": {"bonds_to_the_centre": [{"ligand": "F", "count": 4, "distances_Å": {"Si–F": 1.599}, "bond_order": 0.64, "relaxed_force_constant_N_per_m": 478, "ligand's_intrinsic_charge_e": -0.57}, {"ligand": "NH3", "count": 1, "distances_Å": {"Si–N": 2.069}, "bond_order": 0.38, "relaxed_force_constant_N_per_m": 66, "ligand's_intrinsic_charge_e": 0.25}], "angles_degrees": {"F–Si–F": [97, 118, 119], "F–Si–N": [83, 180]}, "centre's_charge_e": {"intrinsic": 2.05, "Bader": 3.34}, "dipole_moment_D": 6.04, "highest_filled_level_eV": -10.35, "orbital_gap_eV": 9.42, "zero_point_energy_kJ_per_mol": 137.0, "entropy_at_298_K_J_per_mol_K": 340, "strongest_harmonic_infrared_bands_[cm⁻¹,km/mol]": [[455, 96], [868, 312], [956, 517], [1274, 180], [3624, 78]], "atoms_Å": "Si 0.000 0.000 0.000; F 1.467 -0.269 -0.576; F -1.242 -0.093 -1.002; F -0.202 -1.426 0.699; F -0.150 0.890 1.320; N 0.261 1.843 -0.904; H 1.063 2.324 -0.513; H 0.410 1.736 -1.900; H -0.555 2.428 -0.767"}}, {"species": "SiF4", "name": "silicon tetrafluoride", "formula": "F4Si", "spin": "singlet", "starts_relaxed": {"by the learned potential": 16, "by DFT, until clearly higher": 3}, "in_PBE0-D3(BJ)": {"bonds_to_the_centre": [{"ligand": "F", "count": 4, "distances_Å": {"Si–F": 1.561}, "bond_order": 0.7, "relaxed_force_constant_N_per_m": 631, "ligand's_intrinsic_charge_e": -0.54}], "angles_degrees": {"F–Si–F": [109]}, "centre's_charge_e": {"intrinsic": 2.17, "Bader": 3.35}, "dipole_moment_D": 0.0, "highest_filled_level_eV": -12.8, "orbital_gap_eV": 12.28, "zero_point_energy_kJ_per_mol": 33.0, "entropy_at_298_K_J_per_mol_K": 284, "strongest_harmonic_infrared_bands_[cm⁻¹,km/mol]": [[379, 132], [1026, 688]], "atoms_Å": "Si 0.000 0.000 0.000; F -0.203 -1.107 -1.082; F -1.383 0.619 0.378; F 0.654 -0.628 1.271; F 0.932 1.117 -0.567"}}, {"species": "NH3", "name": "ammonia", "formula": "H3N", "smiles": "N", "spin": "singlet"}], "run_times": ["search over shapes, conformers and spins, with the learned potential OrbMol-v2, 3 runs (4 to 9 atoms): 11 to 29 s each on 4 vCPUs (AMD EPYC).", "PBE0-D3(BJ) relaxations and vibrations, in the DFT code, 3 runs (4 to 9 atoms): 7 to 96 s each on 4 vCPUs (AMD EPYC).", "single points in four functionals, with PBE0's charges and bond orders, in the DFT code, 3 runs (4 to 9 atoms): 13 to 63 s each on 4 vCPUs (AMD EPYC).", "CCSD(T) in a triple-zeta basis, and MP2 in a quadruple-zeta one, in the DFT code, 2 runs (5 to 9 atoms): 8 to 58 s each on 8 vCPUs (AMD EPYC).", "CCSD(T) in a triple-zeta basis, and MP2 in a quadruple-zeta one, in the DFT code (4 atoms): 3 s on 4 vCPUs (AMD EPYC).", "PBE0-D3(BJ) single points of the two unrelaxed fragments, in the DFT code (5 atoms): 7 s on 4 vCPUs (AMD EPYC)."]}